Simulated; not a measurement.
{"material": "amorphous SiO₂/largely crystalline HfO₂ with an oxide layer of 50% Ra and 50% Zr, at 10.9×10¹⁴ cations/cm²", "family": "thinner and thicker dipole layers between amorphous silica and largely crystalline hafnia", "design": {"dopant": "Ra", "codopant": "Zr", "share": 50, "cations": 12}, "added_cations_1e14_per_cm2": {"Ra": 5.44, "Zr": 5.44}, "method": "Learned potentials made this structure. NEP89 quenched the two films, and PET-MAD relaxed them, and then, with every mass set to 25 u, melted the middle of the stack at 5000 K, held it at 3200 K for 4.5 ps, cooled it to 1400 K in 9 ps and then to 100 K, and relaxed it. r²SCAN at 500 eV (PAW, Γ point, dipole correction) then relaxed it for up to 12 steps, towards 0.12 eV/Å. Atoms tagged 0 stayed where the potentials put them, and those tagged 2 moved as one body. The undoped stacks' and crystalline oxides' values were calculated beforehand in the DFT code, with the same PAW files. A threshold shift is the vacuum step of a blank, which is the same stack with a layer of HfO₂, less this stack's. The blank's layer has as many cations as this one. What HSE06 adds to the blank is taken from a blank with eight. No cell was tested for whether bonds still join the silica to the hafnia.", "check_against_measurements": "At this dose the method failed its check. With La, Al and Y, mean shifts from the blank were 0.37 V off, where predicting no shift gives 0.29, though the three came out in the measured order. From the stack with no layer, which wasn't the check's zero, they were 0.20 V off. The measured values were interpolated or scaled from other doses, and the other elements and quantities are unchecked at this one. No measured shift was compared for Ra. No measured shift was compared for Zr.", "limits": "There is no silicon channel, gate metal or fixed charge, and the layer was put at the interface by hand. The potentials have no explicit long-range electrostatics. PET-MAD's energies favour large dipoles more than r²SCAN's do, so it probably exaggerates differences between layers. The slab's free faces can set its gap. The melt's height is fixed by an assumed volume for each oxide, which the added thickness mostly repeats.", "note": "This is one small glass. Its step scatters from glass to glass by 0.6 to 1.2 V, depending on the layer, so only the mean of many is a prediction. A state's shares are as the DFT code divides it among the atoms, and another division would give other shares.", "zero_of_the_shifts": "The blank only adds HfO₂ to HfO₂, which should shift nothing, yet its vacuum step lies 0.41 ± 0.05 V from that of the stack with no layer, for an unknown cause. So the zero of these shifts is unsure by about that much, and those from the blank were mostly more negative than the measured ones.", "threshold_shift_of_all_cells_V": {"mean": -0.946, "standard_error": 0.072, "cells": 127, "mean_from_the_stack_with_no_layer": -0.534}, "r2SCAN": {"vacuum_step_hafnia_less_silica_eV": -1.437, "slab_gap_eV": 4.354, "highest_filled_state_shares": {"O": 0.95, "Si": 0.01, "Hf": 0.02, "Ra": 0.01, "Zr": 0.02}, "lowest_empty_state_shares": {"O": 0.57, "Si": 0.02, "Hf": 0.08, "Ra": 0.22, "Zr": 0.11}, "threshold_shift_V": -0.171, "largest_force_left_eV_per_angstrom": 0.377, "dopants": {"Ra": {"effective_coordination_number": 6.27, "oxygen_bond_angstrom": 2.825, "share_of_its_oxygens_on_Si": 0.38, "share_of_its_oxygens_on_Hf": 0.44}, "Zr": {"effective_coordination_number": 4.9, "oxygen_bond_angstrom": 2.056, "share_of_its_oxygens_on_Si": 0.38, "share_of_its_oxygens_on_Hf": 0.38}}, "Si_O_Si_bridges": 42, "oxygens_on_one_Si": 12, "O_O_bonds": 0}, "structure_from_the_learned_potentials": {"cell_angstrom": [10.5, 10.5, 32.0], "elements": "O Si O O O O Si O O O Si O O O Si O O Si O Si O Si O O O Si O Si Si O Si Si O O O O Si O O O O O Si O O O O O Si Si Si Si O O O O O O O O Si O O Si Si Si O O Si O Si O Hf O O O Hf Hf Hf O O O Hf Hf O O O Hf Hf O O Hf O O O O Hf O O Hf Hf Hf O O O O O O Hf O Hf O O O O O Hf O Hf Hf O Hf O Hf O O O O O O Hf O Hf O O O O O Hf Hf O O O O Ra Zr Zr O O Ra O O Ra O Ra O Ra O O Zr O O O O Zr O O Ra Zr O O O O Zr", "tags": "101011110110010110111010100010111101110000100001001010100100000101101100222222211122122112121111122112221122211121212121212121212211221212111211111111111111111111111111111111", "positions_angstrom": [[7.027, 8.375, 11.747], [9.276, 6.598, 9.154], [8.987, 10.072, 10.916], [2.996, 5.014, 5.437], [8.698, 2.85, 14.212], [8.253, 6.594, 13.442], [8.227, 6.454, 15.057], [0.363, 10.438, 12.584], [1.563, 6.036, 7.168], [8.851, 6.315, 10.705], [9.994, 0.764, 11.422], [9.256, 2.443, 7.722], [2.486, 1.594, 9.161], [8.642, 9.538, 13.424], [8.118, 1.306, 7.61], [9.286, 2.169, 11.849], [4.879, 5.339, 15.514], [5.619, 5.34, 8.708], [5.428, 8.659, 13.828], [4.356, 9.698, 10.682], [7.549, 4.976, 15.424], [3.418, 9.474, 7.691], [5.417, 2.246, 10.651], [8.483, 7.932, 8.636], [4.442, 8.227, 11.373], [4.455, 5.193, 6.14], [5.246, 6.572, 5.778], [1.819, 4.564, 6.504], [5.631, 7.875, 12.418], [4.248, 5.209, 7.798], [5.814, 4.828, 11.908], [1.297, 2.405, 9.885], [0.5, 8.867, 14.697], [8.612, 9.73, 18.353], [0.328, 7.123, 9.1], [7.248, 4.048, 12.179], [10.252, 9.041, 13.3], [1.95, 3.014, 11.21], [0.644, 3.569, 9.009], [4.739, 2.2, 7.854], [10.146, 8.079, 6.726], [4.772, 8.794, 7.115], [9.336, 6.317, 12.258], [6.522, 4.073, 8.189], [7.016, 1.912, 6.576], [3.622, 9.763, 9.294], [6.17, 6.789, 8.236], [5.84, 10.098, 10.146], [5.922, 2.996, 7.098], [5.887, 7.631, 6.862], [6.45, 1.069, 10.376], [8.675, 8.676, 7.21], [3.742, 0.237, 11.757], [8.685, 10.321, 7.259], [0.321, 1.146, 10.131], [0.257, 4.085, 6.401], [2.465, 3.141, 7.026], [9.756, 4.746, 12.556], [2.119, 8.528, 7.544], [7.323, 1.287, 9.025], [10.026, 3.853, 7.855], [3.101, 0.407, 6.958], [5.366, 3.873, 5.838], [6.142, 4.376, 16.014], [0.922, 7.451, 7.607], [7.817, 9.736, 11.983], [7.017, 0.674, 11.983], [9.201, 5.213, 8.255], [8.712, 3.454, 12.717], [5.542, 5.207, 10.33], [3.167, 1.871, 7.706], [7.318, 8.254, 6.372], [9.67, 2.476, 25.033], [8.315, 9.48, 26.494], [3.064, 5.976, 26.504], [8.314, 5.976, 26.495], [9.682, 5.975, 25.027], [7.013, 4.223, 26.133], [9.682, 9.477, 25.025], [6.919, 5.924, 22.729], [4.096, 0.831, 20.914], [6.659, 0.342, 21.355], [1.768, 7.726, 26.134], [7.019, 7.726, 26.125], [1.448, 4.118, 20.735], [8.256, 0.74, 24.544], [5.865, 2.478, 26.562], [0.236, 2.533, 21.242], [8.145, 7.567, 22.374], [3.006, 4.218, 24.553], [2.551, 2.868, 16.234], [1.76, 0.728, 26.141], [6.126, 2.24, 19.456], [9.006, 5.032, 18.178], [1.622, 6.11, 22.386], [3.471, 8.339, 20.542], [5.117, 9.513, 20.822], [0.612, 2.476, 26.563], [5.535, 4.224, 24.749], [5.442, 2.37, 21.334], [2.74, 4.251, 22.459], [4.43, 5.976, 25.031], [0.286, 4.224, 24.75], [5.874, 5.981, 26.553], [10.335, 7.626, 12.453], [6.777, 4.455, 20.709], [3.018, 7.728, 24.549], [5.534, 0.73, 24.749], [4.418, 2.478, 25.04], [9.469, 2.491, 22.895], [2.666, 0.758, 22.396], [4.12, 6.061, 22.802], [5.875, 9.475, 26.555], [4.246, 4.075, 21.101], [5.545, 7.728, 24.737], [1.574, 9.49, 22.44], [7.013, 0.729, 26.132], [1.589, 2.54, 22.769], [4.429, 9.478, 25.033], [3.061, 7.296, 18.532], [3.056, 2.479, 26.522], [2.712, 7.914, 22.458], [8.257, 4.217, 24.545], [8.073, 4.285, 22.428], [0.623, 5.98, 26.558], [4.203, 9.442, 22.849], [3.064, 9.479, 26.505], [4.096, 2.422, 22.954], [0.286, 0.73, 24.75], [3.005, 0.74, 24.554], [5.406, 5.903, 21.236], [9.758, 6.486, 15.638], [1.761, 4.223, 26.14], [8.306, 2.478, 26.513], [9.356, 4.128, 20.782], [0.297, 7.727, 24.74], [6.378, 7.87, 21.216], [8.27, 7.728, 24.54], [8.224, 0.834, 22.472], [0.197, 5.867, 20.932], [8.944, 9.459, 22.769], [0.622, 9.474, 26.556], [5.589, 2.956, 15.492], [9.098, 1.194, 20.63], [7.31, 0.93, 15.155], [7.53, 0.612, 19.203], [3.706, 2.277, 11.772], [5.701, 6.279, 12.693], [9.223, 7.321, 20.699], [0.38, 9.444, 19.555], [3.103, 2.169, 13.68], [1.787, 8.431, 17.33], [10.315, 3.83, 16.123], [4.594, 4.001, 12.605], [7.364, 7.455, 18.351], [6.952, 2.561, 22.624], [2.602, 10.463, 14.979], [1.863, 5.186, 14.773], [3.048, 7.745, 14.876], [3.353, 3.858, 14.765], [4.624, 7.951, 17.228], [8.253, 2.1, 17.893], [6.238, 4.467, 17.632], [4.603, 6.196, 19.426], [7.751, 3.809, 18.885], [5.936, 9.826, 19.047], [1.373, 6.885, 19.735], [3.527, 3.68, 18.502], [1.426, 7.034, 15.777], [2.384, 5.883, 17.307], [1.462, 1.11, 20.665], [9.47, 5.914, 22.838], [7.145, 7.488, 15.685], [4.948, 7.404, 15.411]]}, "structure_after_r2SCAN": {"cell_angstrom": [10.5, 10.5, 32.0], "elements": "O Si O O O O Si O O O Si O O O Si O O Si O Si O Si O O O Si O Si Si O Si Si O O O O Si O O O O O Si O O O O O Si Si Si Si O O O O O O O O Si O O Si Si Si O O Si O Si O Hf O O O Hf Hf Hf O O O Hf Hf O O O Hf Hf O O Hf O O O O Hf O O Hf Hf Hf O O O O O O Hf O Hf O O O O O Hf O Hf Hf O Hf O Hf O O O O O O Hf O Hf O O O O O Hf Hf O O O O Ra Zr Zr O O Ra O O Ra O Ra O Ra O O Zr O O O O Zr O O Ra Zr O O O O Zr", "tags": "101011110110010110111010100010111101110000100001001010100100000101101100222222211122122112121111122112221122211121212121212121212211221212111211111111111111111111111111111111", "positions_angstrom": [[7.016, 8.351, 11.726], [9.276, 6.598, 9.154], [8.942, 10.023, 10.821], [2.996, 5.014, 5.437], [8.858, 2.73, 14.132], [8.282, 6.563, 13.382], [8.223, 6.341, 14.988], [0.382, 10.36, 12.41], [1.563, 6.036, 7.168], [8.802, 6.284, 10.667], [9.971, 0.71, 11.294], [9.256, 2.443, 7.722], [2.486, 1.594, 9.161], [8.685, 9.488, 13.342], [8.118, 1.306, 7.61], [9.288, 2.137, 11.698], [4.904, 5.081, 15.424], [5.619, 5.34, 8.708], [5.378, 8.61, 13.802], [4.386, 9.663, 10.662], [7.624, 4.82, 15.256], [3.418, 9.474, 7.691], [5.414, 2.217, 10.617], [8.483, 7.932, 8.636], [4.451, 8.182, 11.331], [4.455, 5.193, 6.14], [5.246, 6.572, 5.778], [1.819, 4.564, 6.504], [5.633, 7.836, 12.394], [4.248, 5.209, 7.798], [5.845, 4.787, 11.893], [1.249, 2.361, 9.864], [0.558, 8.794, 14.526], [8.282, 9.921, 17.988], [0.328, 7.123, 9.1], [7.264, 3.994, 12.178], [10.274, 8.982, 13.157], [1.853, 2.912, 11.232], [0.644, 3.569, 9.009], [4.739, 2.2, 7.854], [10.146, 8.079, 6.726], [4.772, 8.794, 7.115], [9.346, 6.252, 12.199], [6.522, 4.073, 8.189], [7.016, 1.912, 6.576], [3.622, 9.763, 9.294], [6.17, 6.789, 8.236], [5.856, 10.069, 10.108], [5.922, 2.996, 7.098], [5.887, 7.631, 6.862], [6.457, 1.044, 10.376], [8.675, 8.676, 7.21], [3.781, 0.194, 11.757], [8.685, 10.321, 7.259], [0.276, 1.081, 9.978], [0.257, 4.085, 6.401], [2.465, 3.141, 7.026], [9.768, 4.689, 12.466], [2.119, 8.528, 7.544], [7.323, 1.287, 9.025], [10.026, 3.853, 7.855], [3.101, 0.407, 6.958], [5.366, 3.873, 5.838], [6.258, 4.235, 15.95], [0.922, 7.451, 7.607], [7.817, 9.709, 11.941], [7.024, 0.644, 11.957], [9.201, 5.213, 8.255], [8.758, 3.377, 12.672], [5.57, 5.21, 10.322], [3.167, 1.871, 7.706], [7.318, 8.254, 6.372], [9.309, 2.412, 24.904], [7.954, 9.416, 26.365], [2.704, 5.912, 26.375], [7.954, 5.911, 26.366], [9.322, 5.911, 24.898], [6.653, 4.159, 26.004], [9.322, 9.413, 24.896], [6.57, 5.896, 22.682], [3.78, 0.76, 20.74], [6.303, 0.311, 21.314], [1.407, 7.661, 26.004], [6.659, 7.662, 25.996], [1.125, 3.997, 20.534], [7.896, 0.676, 24.414], [5.504, 2.414, 26.432], [-0.03, 2.417, 21.145], [7.878, 7.5, 22.244], [2.646, 4.154, 24.423], [2.511, 2.882, 16.105], [1.399, 0.664, 26.012], [6.043, 2.348, 19.425], [9.246, 5.199, 18.603], [1.294, 6.059, 22.053], [3.197, 8.24, 20.407], [4.827, 9.454, 20.697], [0.252, 2.412, 26.434], [5.175, 4.159, 24.62], [5.111, 2.24, 21.26], [2.387, 4.262, 22.245], [4.07, 5.912, 24.902], [-0.074, 4.159, 24.621], [5.514, 5.917, 26.424], [10.355, 7.56, 12.327], [6.622, 4.687, 20.531], [2.658, 7.664, 24.42], [5.174, 0.666, 24.62], [4.058, 2.413, 24.911], [9.175, 2.376, 22.798], [2.356, 0.652, 22.254], [3.769, 6.007, 22.684], [5.515, 9.41, 26.426], [4.009, 4.026, 20.996], [5.185, 7.664, 24.608], [1.251, 9.397, 22.326], [6.652, 0.665, 26.003], [1.314, 2.491, 22.634], [4.069, 9.414, 24.904], [2.866, 7.21, 18.337], [2.695, 2.415, 26.392], [2.365, 7.813, 22.297], [7.896, 4.153, 24.416], [7.755, 4.276, 22.326], [0.262, 5.915, 26.428], [3.87, 9.405, 22.716], [2.703, 9.415, 26.376], [3.804, 2.305, 22.833], [-0.074, 0.666, 24.621], [2.645, 0.676, 24.425], [5.12, 5.898, 21.126], [9.723, 6.425, 15.606], [1.401, 4.159, 26.011], [7.946, 2.414, 26.383], [9.006, 3.886, 20.724], [-0.064, 7.663, 24.611], [6.111, 7.847, 21.115], [7.909, 7.664, 24.41], [7.914, 0.764, 22.36], [-0.197, 5.762, 20.376], [8.614, 9.388, 22.699], [0.262, 9.409, 26.427], [5.874, 2.715, 15.723], [8.836, 0.99, 20.546], [7.565, 0.756, 15.298], [7.322, 0.673, 19.102], [3.687, 2.268, 11.709], [5.717, 6.242, 12.697], [8.974, 7.346, 20.561], [0.128, 9.388, 19.301], [3.154, 2.143, 13.59], [1.74, 8.373, 17.096], [10.368, 3.772, 16.173], [4.578, 3.992, 12.523], [7.067, 7.488, 18.299], [6.654, 2.548, 22.47], [2.865, 10.211, 14.46], [1.663, 5.08, 14.571], [3.058, 7.45, 14.633], [3.21, 3.877, 14.632], [4.536, 7.832, 17.046], [8.281, 2.238, 17.966], [6.426, 4.652, 17.531], [4.42, 6.161, 19.277], [7.75, 3.906, 18.917], [5.694, 9.862, 18.974], [1.102, 6.834, 19.416], [3.761, 3.646, 18.249], [1.358, 6.975, 15.574], [2.287, 5.791, 17.103], [1.143, 0.953, 20.581], [9.13, 5.846, 22.692], [7.077, 7.293, 15.617], [4.921, 7.193, 15.288]]}, "run_times": ["melt and quench of 2 cells with the learned potential PET-MAD, 64 runs (174 atoms): 2,303 to 6,166 s each on 4 vCPUs (AMD EPYC, Intel Xeon).", "r²SCAN relaxation, 127 runs (174 atoms): 258 to 2,136 s each on 16 vCPUs (AMD EPYC, Intel Xeon).", "HSE06 single point, 4 runs (174 atoms): 678 to 1,135 s each on 16 vCPUs (AMD EPYC)."]}